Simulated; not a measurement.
{"formula": "RaLa2ZnS5", "space_group": "I4/mcm", "property": "refractive index and optical absorption", "method": {"name": "r²SCAN+rVV10 by independent particles, moved to HSE06's gap, without excitons, local fields, phonons or spin–orbit coupling", "program": "dft", "known_error": "In our tests on 54 crystals with direct gaps over 1.2 eV, it missed the refractive index measured below the gap by 3% on average, while Abbe numbers were about a quarter too high, and absorption near the edge was often only half the measured."}, "notes": ["r²SCAN+rVV10 misplaces the f levels of La, so the transitions from or to them are unreliable.", "The onsets share the error of HSE06's gap. In our tests on 150 semiconductors to which it gave 1 to 4 eV, HSE06 missed the measured gap by 0.3 eV on average, and was up to about 1 eV too narrow in ionic ones.", "Coordinates of k are in the reciprocal axes of the conventional cell.", "The remaining notes are on the crystal's structure and ground state.", "Nearly all the compounds of Ra from which the hull is built are copies of like elements' compounds, so a missing competing phase is likelier than usual.", "The gap in r²SCAN+rVV10 is typically 20 to 30% too narrow, by our tests."], "structure": {"cell": {"a": 8.01, "c": 13.711}, "sites": [["Ra", "4a", 0, 0, 0.25], ["La", "8h", 0.1632, 0.6632, 0], ["Zn", "4b", 0, 0.5, 0.25], ["S", "4c", 0, 0, 0], ["S", "16l", 0.1482, 0.6482, 0.3644]], "relaxed_in": "r²SCAN+rVV10", "starting_structure": "a guess, made by putting other elements into another crystal's structure, with its cell estimated from like compounds, by learned potentials and a fit to DFT's volumes"}, "values": {"refractive_index_at_long_wavelengths": 2.48, "electronic_permittivity": 6.15, "refractive_index_at_589_nm": 2.62, "refractive_index_at_589_nm_by_polarisation": {"across c": 2.64, "along c": 2.59}, "birefringence_at_long_wavelengths": 0.031, "birefringence_at_589_nm": 0.046, "abbe_number": null, "onset_of_direct_absorption_at_1_per_μm_eV": 3.19, "onset_above_band_gap_eV": 0.83, "onset_of_direct_absorption_at_10_per_μm_eV": 3.58, "direct_absorption_at_589_nm_per_μm": 0, "efficiency_of_an_ideal_solar_cell_0.5_μm_thick_by_direct_absorption_percent": 4.8}, "ground_state": {"method": "r²SCAN+rVV10", "program": "dft", "energy_above_hull_meV_per_atom": 0, "magnetic_order": "none"}, "notes_on_the_results": {"notes": ["Every transition is moved up by 0.51 eV, which makes the least direct gap 2.37 eV, as in HSE06. That is also its band gap, to within 0.02 eV.", "The transition across r²SCAN+rVV10's least direct gap, at the zone-boundary point k = (0, 0, 1), is forbidden or nearly so: its Kane energy 2|p|²/m is under 0.01 eV. The first transition at that point whose mean Kane energy is 1 eV or more lies 1.10 eV higher.", "Direct absorption that is under 1 per μm, but can still matter in a thick piece, begins at the least direct gap of 2.37 eV.", "Some polarisation reaches 1 per μm at 2.84 eV, and at 3.27 eV all of them do, a spread of 0.42 eV. By axis, it is first reached at 2.84 eV across c and 3.27 eV along c.", "Up to 9 eV, the mean ε₂, smoothed by 0.1 eV, has peaks of 9.5 at 5.8 eV and 9.6 at 7.0 eV.", "The mean index rises by 0.1277 from 656 to 486 nm, for an Abbe number of 12.7, which doesn't count, since the crystal absorbs at or near those wavelengths.", "Sunlight (AM1.5G) offers 8.1 mA/cm² above the band gap of 2.36 eV, of which a film 500 nm thick on a mirror, with no reflection at its front, absorbs 2.6. With only the radiative loss of a perfect absorber with that gap, a film's efficiency would be 4.8%.", "Spin–orbit coupling, which is left out, narrows the band gap by 0.08 eV, but hardly changes the least direct one."]}, "run_times": {"this_property": ["HSE06 single point with band energies (18 atoms, 3×3×3 k-mesh, bands at 5 k-points): 43 s on 32 vCPUs (AMD EPYC).", "r²SCAN+rVV10 single point with independent-particle optics, 2 runs (18 atoms, 36 k-points): 70 s (1 k-point for the optics, 90 empty bands) and 13 min (139 empty bands, k·p interpolation between the k-points) on 4 vCPUs (Intel Xeon).", "Together these used 79 vCPU-minutes."]}}